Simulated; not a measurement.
{"formula": "MgSe", "space_group": "P6_3/mmc", "property": "Seebeck coefficient against doping and temperature", "of": {"carriers": "electrons"}, "method": {"name": "Boltzmann equation at a constant relaxation time, on HSE06's bands with spin–orbit coupling, as our own script fitted them to its levels and r²SCAN's", "program": "The DFT code and BoltzTraP2 26.3.1", "known_error": "In our only tests with gaps over 1 eV in r²SCAN, on three oxides and TiCoSb, whose gaps reach 2.2 eV, it fell short of all 14 measured coefficients, typically by a third."}, "notes": ["BoltzTraP2 interpolated the bands from 150 k-points that symmetry leaves distinct, and misses further points near the edges by about 2 meV.", "Each mass is that of one parabolic band with as many electrons and the same conductivity or Seebeck coefficient.", "The values without an axis are for grains of all orientations side by side.", "While one sign of carrier conducts, the coefficient depends on how the relaxation time changes with energy, and not on its length. The second set of values has scattering in proportion to the density of states, which in doped crystals missed measurements by more, nearly always falling short, and sometimes had the wrong sign.", "Doping only moves the Fermi level in the static crystal's bands, which is crude at 10²¹ per cm³. Phonon drag and polarons are left out, and whether the crystal can be so doped or so heated isn't calculated.", "The remaining notes are on the crystal's structure and ground state.", "The gap in r²SCAN is typically 20 to 30% too narrow, by our tests."], "caution": "Some of these results are doubtful; see the notes after them.", "structure": {"cell": {"a": 3.846, "c": 6.416}, "sites": [["Mg", "2a", 0, 0, 0], ["Se", "2c", "1/3", "2/3", 0.25]], "relaxed_in": "r²SCAN", "starting_structure": "a calculated one from the Alexandria database"}, "values": {"net_doping_per_cm3": [1e+18, 1e+19, 1e+20, 1e+21], "seebeck_coefficient_microvolt_per_K": {"300 K": [-434, -242, -86, -43], "600 K": [-534, -338, -165, -80], "900 K": [-610, -414, -232, -110]}, "seebeck_coefficient_with_scattering_by_density_of_states_microvolt_per_K": {"300 K": [-378, -193, -56, -21], "600 K": [-470, -275, -100, -31], "900 K": [-523, -327, -141, -42]}, "seebeck_coefficient_by_axis_microvolt_per_K": {"a": {"300 K": [-436, -243, -86, -40], "600 K": [-534, -338, -163, -76], "900 K": [-608, -411, -229, -106]}, "c": {"300 K": [-432, -240, -85, -47], "600 K": [-534, -338, -167, -85], "900 K": [-614, -418, -238, -114]}}, "conductivity_over_relaxation_time_1e18_per_ohm_m_s": {"300 K": [0.084, 0.84, 8.5, 80], "600 K": [0.084, 0.84, 8.4, 79], "900 K": [0.083, 0.83, 8.2, 77]}, "conductivity_over_relaxation_time_by_axis_1e18_per_ohm_m_s": {"a": {"300 K": [0.073, 0.73, 7.6, 67], "600 K": [0.074, 0.74, 7.4, 66], "900 K": [0.073, 0.72, 7.2, 64]}, "c": {"300 K": [0.11, 1.1, 11, 110], "600 K": [0.1, 1.0, 10, 110], "900 K": [0.1, 1.0, 10, 100]}}, "fermi_level_above_the_conduction_band_bottom_eV": {"300 K": [-0.06, 0.0, 0.12, 0.41], "600 K": [-0.18, -0.06, 0.1, 0.4], "900 K": [-0.33, -0.15, 0.06, 0.38]}, "conductivity_mass_in_electron_masses": {"300 K": [0.34, 0.33, 0.33, 0.35], "600 K": [0.33, 0.33, 0.33, 0.36], "900 K": [0.34, 0.34, 0.34, 0.37]}, "seebeck_mass_in_electron_masses": {"300 K": [0.63, 0.63, 0.65, 1.4], "600 K": [0.69, 0.69, 0.75, 1.4], "900 K": [0.83, 0.83, 0.91, 1.3]}, "highest_power_factor_over_relaxation_time_1e10_W_per_m_K2_s": {"300 K": 15, "600 K": 50, "900 K": 93}, "doping_at_that_power_factor_per_cm3": {"300 K": 8e+20, "600 K": 1e+21, "900 K": 1e+21}, "seebeck_coefficient_at_that_power_factor_microvolt_per_K": {"300 K": -48, "600 K": -81, "900 K": -110}, "with_a_coefficient_of_at_least_100_microvolt_per_K": {"highest_power_factor_over_relaxation_time_1e10_W_per_m_K2_s": {"300 K": 6.6, "600 K": 45}, "doping_at_that_power_factor_per_cm3": {"300 K": 5e+19, "600 K": 5e+20}, "seebeck_coefficient_at_that_power_factor_microvolt_per_K": {"300 K": -124, "600 K": -101}}, "gap_of_these_bands_eV": 3.21}, "ground_state": {"method": "r²SCAN", "program": "dft", "energy_above_hull_meV_per_atom": 24, "magnetic_order": "none"}, "notes_on_the_results": {"notes": ["The bands are r²SCAN's, corrected by a fit to HSE06's own levels at 58 k-points. Near the edges the fit misses a point that is left out of it by about 3 meV, on average.", "The bands have a gap of 3.21 eV, against a gap of 3.00 eV in r²SCAN with spin–orbit coupling.", "Within 0.3 eV of their bottom, the conduction bands have minima at K (2 valleys), at Γ (one valley, 0.03 eV higher) and at a point near k = (0.5, 0, 0.33) (6 valleys, 0.26 eV higher). Here k is in the reciprocal axes of the conventional cell. Valleys with a barrier of under 15 meV between them count as one.", "The highest power factor is sought among the dopings of 10¹⁷ to 10²¹ per cm³ that give the coefficient the carriers' own sign, and leave the Fermi level within 0.5 eV of the gap. At 900 K it is still rising at one of those limits. At 300 and 600 K its coefficient is under 100 μV/K in size, so the carriers' own conduction of heat would leave a poor thermoelectric.", "The remaining notes are on the crystal's structure and ground state.", "The crystal lies 24 meV per atom above another structure of this formula, one from the Materials Project in space group P6_3mc.", "Another structure of this formula, a measured one (COD 9008673) in space group Fm-3m, lies 12 meV per atom below the crystal."]}, "run_times": {"this_property": ["r²SCAN+SOC single point with band energies, 5 runs (4 atoms, 144 k-points): from 8 s (bands at 7 k-points) to 19 s (bands at 56 k-points) on 4 vCPUs (Intel Xeon), summing to 67 s.", "r²SCAN+SOC single point with band energies (4 atoms, 144 k-points, bands at 114 k-points): 10 s on 16 vCPUs (Intel Xeon).", "Gaussian-process model of a hybrid's correction to the bands, 3 runs: 1 s each on 4 vCPUs (Intel Xeon), summing to 3 s.", "HSE06+SOC single point with band energies, 2 runs (4 atoms, 75 k-points, light settings): 56 s (bands at 28 k-points) and 73 s (bands at 20 k-points) on 16 vCPUs (Intel Xeon).", "BoltzTraP2, band interpolation and Boltzmann transport (4 atoms, 7 bands, 150 irreducible k-points): 6 s on 4 vCPUs (Intel Xeon).", "BoltzTraP2, band interpolation and search for valleys (4 atoms, 7 bands, 150 irreducible k-points): 3 s on 4 vCPUs (Intel Xeon).", "Together these used 42 vCPU-minutes."]}}